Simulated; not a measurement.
{"formula": "C22H18Br4O4", "space_group": "C2/m", "property": "band gap", "method": {"name": "HSE06, without phonons or spin–orbit coupling, but for the values that name the coupling", "program": "dft", "known_error": ""}, "notes": ["Coordinates of k are in the reciprocal axes of the conventional cell."], "structure": {"cell": {"a": 19.473, "b": 6.254, "c": 9.008, "beta": 108.95}, "sites": [["C", "4i", 0.0254, 0, 0.3689], ["C", "4i", 0.0472, 0, 0.6569], ["C", "4i", 0.0784, 0, 0.5286], ["C", "4i", 0.2845, 0, 0.1387], ["C", "4i", 0.3104, 0, 0.4295], ["C", "4i", 0.3277, 0, 0.719], ["C", "4i", 0.3372, 0, 0.3018], ["C", "4i", 0.3576, 0, 0.5855], ["C", "4i", 0.4111, 0, 0.3317], ["C", "4i", 0.4315, 0, 0.6095], ["C", "4i", 0.461, 0, 0.4856], ["H", "4i", 0.2177, 0, 0.4764], ["H", "4i", 0.3126, 0, 0.0519], ["H", "4i", 0.3718, 0, 0.8308], ["H", "4i", 0.4304, 0, 0.2317], ["H", "4i", 0.4671, 0, 0.7301], ["H", "8j", 0.2059, 0.3588, 0.2849], ["H", "8j", 0.2507, 0.3594, 0.8809], ["O", "4i", 0.1445, 0, 0.5552], ["O", "4i", 0.2381, 0, 0.3903], ["Br", "4i", 0.0639, 0, 0.2037], ["Br", "4i", 0.1161, 0, 0.8592]], "relaxed_in": "r²SCAN+rVV10", "starting_structure": "a measured one from the Crystallography Open Database"}, "values": {"band_gap_eV": 0.72, "gap_type": "direct", "valence_top_at": "zone-boundary point k = (0.5, 0.5, 0)", "conduction_bottom_at": "zone-boundary point k = (0.5, 0.5, 0)", "least_direct_gap_eV": 0.72, "band_gap_with_spin_orbit_eV": 0.71}, "ground_state": {"method": "r²SCAN+rVV10", "program": "dft", "energy_above_hull_meV_per_atom": 230, "band_gap_eV": 0.39, "magnetic_order": "none"}, "notes_on_the_results": {"notes": ["The valence bands are as high at a point near k = (0.03, 0.45, −0.45), to within 0.01 eV.", "The gap with spin–orbit coupling is HSE06's, less the 0.01 eV that the coupling takes from the gap in r²SCAN on this structure."]}, "run_times": {"this_property": ["HSE06 single point with band energies (48 atoms, 36 k-points, bands at 5 k-points): 27 s on 32 vCPUs (AMD EPYC).", "r²SCAN single point, 2 runs (48 atoms): 7 s (24 k-points) and 12 s (80 k-points) on 16 vCPUs (AMD EPYC).", "r²SCAN single point with band energies, 2 runs (48 atoms, 48 k-points): 15 s (bands at 43 k-points) and 23 s (bands at 105 k-points) on 16 vCPUs (AMD EPYC).", "r²SCAN+SOC single point with band energies (48 atoms, 36 k-points, with a search for the band edges over many further k-points): 28 s on 16 vCPUs (AMD EPYC).", "Together these used 37 vCPU-minutes.", "Of these, the runs added for a study of the band edges with spin–orbit coupling (methods run: r²SCAN, r²SCAN+SOC) used 23 vCPU-minutes.", "A calculation may also rest on runs that weren't added for it."]}}